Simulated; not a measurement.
{"formula": "InN", "space_group": "F-43m", "property": "point defect", "of": {"defect": "O on N's site"}, "method": {"name": "r²SCAN supercell at one k-point, searched from several starting structures in PBEsol, relaxed in VASP, given its energies by single points in our DFT code, corrected for its size, and set against HSE06's band edges", "program": "VASP 6.6.1 for the supercells' structures, with our DFT code for their energies, our DFT code for the band edges and the permittivity, and pydefect 0.10.1 for the correction", "known_error": "Twenty donors' levels were 0.15 eV from measured ones on average, but the seven deeper than 0.1 eV were 0.4 off and the worst 1.4; formation energies were 0.5 eV off for Schottky and Frenkel pairs, nearly all in halides, and a like calculation of neutral oxygen vacancies was 0.8 eV off; those tests had no host whose gap r²SCAN closes. All those tests but the oxygen vacancies' had VASP's energies for the supercells, and not our DFT code's. The cells weren't relaxed again in our DFT code, which would usually change the energies only slightly."}, "caution": "Some of these results are doubtful; see the notes after them.", "structure": {"cell": {"a": 4.999}, "sites": [["In", "4a", 0, 0, 0], ["N", "4c", 0.25, 0.25, 0.25]], "relaxed_in": "r²SCAN", "starting_structure": "a calculated one from the Open Quantum Materials Database"}, "values": {"host_band_gap_eV": 0.47, "stable_charges": [1, 0], "further_charges_may_be_stable": true, "transition_levels": [{"charges": "+1/0", "above_valence_band_eV": 0.46, "below_conduction_band_eV": 0.01, "kind": "shallow donor"}], "formation_energy_with_fermi_level_at_valence_band_top_eV": {"+1": -1.23, "0": -0.77}, "formation_energy_with_fermi_level_in_mid_gap_eV": -1.0, "growth_for_these_energies": {"chemical_potentials_from_elements_at_0_K_eV": {"O": -3.09, "N": -0.17}, "in_equilibrium_with": ["elemental In", "solid InO from Alexandria"]}}, "ground_state": {"method": "r²SCAN", "program": "our DFT code", "energy_above_hull_meV_per_atom": 13, "magnetic_order": "none"}, "notes_on_the_results": {"notes": ["Its formation energy is below zero at every Fermi level, so either the crystal takes up this defect in bulk, or a competing phase that would limit it isn't listed.", "Charges from +1 to −1 were calculated, in a supercell of 54 atoms whose images lie 10.6 Å apart. There, at one mean-value k-point, away from Γ, VASP relaxed nine defect structures with PBEsol, and then, with r²SCAN, the best at each charge that the defect held. A relaxation stops, often at its first step in the second functional, once it is predicted to gain under 4 meV more in the first or 8 meV in the second, and that gain is counted. One that runs out of steps may have up to 50 meV left. The size correction (after Kumagai and Oba) uses a static permittivity of 12.7, from our DFT code's perturbation theory with r²SCAN. That functional gives this crystal next to no gap, so the permittivity is a rough one, from a coarse k-mesh that avoids the points of high symmetry, and with the response to a field in HSE06.", "Aligned by the mean electrostatic potential, HSE06's valence-band top lies 0.46 eV below r²SCAN's, and its conduction-band bottom level with r²SCAN's, whose gap is 0.00 eV with the supercell's settings. Since its bands meet or nearly do, r²SCAN's edges needn't be the same states as HSE06's, so whatever rests on them is rough. Unless it is said below, a deep level stays put while those edges move, so its depth changes by that edge's shift.", "The formation energies and levels are from single points in our DFT code with r²SCAN, at the same k-point, on the structures that VASP relaxed: the perfect cell's and the defect's at a charge of +1. The elements' energies are our DFT code's too, as the chemical potentials are. The structures, the spins, the orbitals that decide which states count and the band masses are VASP's. So are r²SCAN's own gap and band edges above.", "The level (+1/0) is shallow: no deeper state of its electron was found by a search that began in PBEsol, and a hydrogen-like model with a calculated band mass of 0.065 free-electron masses binds it by under 0.01 eV.", "At a charge of +1, it has 4 In at 2.22 Å, where N had 4 In at 2.16 Å.", "By these energies the crystal can't form from N₂ at 1000 K and 1 bar (−1.03 eV for N), so the growth that needs the least of that gas is taken, whether or not it is the best.", "At a charge of −1 the extra electrons spread widely from each of the search's usual starting structures that settled in PBEsol, whose conduction band lies too low. So three distorted starting structures were relaxed again at a k-point where that band lies 0.83 eV higher. None gave a settled structure with those electrons localised in the gap. A DX centre isn't ruled out.", "With so narrow a gap in r²SCAN the bands are far from parabolic, so the band mass is rough, and so is a shallow level's depth. Only the nearest neighbours are listed, so longer bonds may be left out.", "The remaining notes are on the crystal's structure and ground state.", "The crystal lies 13 meV per atom above another structure of this formula, a measured one (COD 1010169) in space group P6_3mc.", "The ground state's bands, in r²SCAN, touch or overlap only slightly, and that functional can close a real gap."]}, "run_times": {"this_property": ["Our DFT code, r²SCAN single point, 4 runs: from 3 s (2 atoms, 7×7×7 k-mesh) to 18 s (54 atoms, 1 k-point, charged cell) on 4 vCPUs, summing to 38 s.", "Our DFT code, HSE06 single point (2 atoms, 8×8×8 k-mesh): 4 s on 16 vCPUs (AMD EPYC).", "Our DFT code, HSE06 single point with band energies (2 atoms, 8×8×8 k-mesh, bands at 2 k-points): 9 s on 16 vCPUs (AMD EPYC).", "Our DFT code, r²SCAN single point with band energies (2 atoms, 8×8×8 k-mesh, bands at 4 k-points): 4 s on 4 vCPUs (AMD EPYC).", "Our DFT code, r²SCAN DFPT permittivity and Born charges with their ground state, stopped by an error (2 atoms, 6×6×6 k-mesh): 2 s on 16 vCPUs (AMD EPYC).", "Our DFT code, HSE06 DFPT permittivity and Born charges with their ground state (2 atoms, 6×6×6 k-mesh): 2.7 min on 16 vCPUs (Intel Xeon).", "Our DFT code, r²SCAN DFPT Γ-point phonons with their ground state (2 atoms, 6×6×6 k-mesh): 13 s on 4 vCPUs (AMD EPYC).", "pydefect, finite-size charge corrections, 8 runs: 2 s each on 4 vCPUs, summing to 16 s.", "Its runs, timed or not, include those on the perfect crystal, and any on an element, but not those behind its hull of competing phases."]}}